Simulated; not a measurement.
{"formula": "SrMgSn2", "space_group": "P4/mmm", "property": "Mössbauer parameters", "of": {"nucleus": "119Sn"}, "method": {"name": "r²SCAN", "program": "dft", "known_error": "In our tests its isomer shifts missed 27 measured ones by 0.12 mm/s on average, and its splittings were typically a quarter off, and too large for tin(II)."}, "notes": ["The parameters are for atoms at rest. Velocities are for the γ ray of 23.87 keV. The splitting has the sign of eQVzz, for the excited level's tabulated quadrupole moment Q of −132 mb (Stone, IAEA, INDC(NDS)-0833, 2021).", "The isomer shift is against CaSnO₃ or SnO₂, from the density at the nucleus by a straight line that is fitted to the measured shifts of 27 sites. How well it ranks similar crystals hasn't been tested.", "Spin–orbit coupling is left out, which can move the gradients at and beside Sn. In our tests it moved some heavy elements' by next to nothing, and Bi's in Bi₂Se₃ by over half."], "values": {"sites": {"Sn": {"isomer_shift_mm_per_s": 2.37, "quadrupole_splitting_mm_per_s": 1.61, "Vzz_1e21_V_per_m2": -17.8, "asymmetry": 0.78, "Vzz_axis": "along c"}}}, "structure": {"cell": {"a": 4.883, "c": 4.626}, "sites": [["Sr", "1a", 0, 0, 0], ["Mg", "1c", 0.5, 0.5, 0], ["Sn", "2e", 0, 0.5, 0.5]], "relaxed_in": "r²SCAN", "starting_structure": "a calculated one from the Alexandria database"}, "ground_state": {"method": "r²SCAN", "program": "dft", "energy_above_hull_meV_per_atom": 166, "magnetic_order": "none"}, "notes_on_the_results": {"notes": ["By Löwdin's projections, Sn's valence shell holds 1.51 s and 2.91 p electrons, of which the p orbital along the axis of Vzz holds 1.18 electrons, and the two across it 0.86 each on average. These counts move charge from anions to cations, so they compare only between sites with like neighbours, and to about 0.03 electron. In our tests such counts followed large changes of a gradient, but not always those of about 10%. In a few test crystals an s electron was worth about +3.6 mm/s of shift, and a p electron −0.4."]}, "run_times": {"this_property": ["r²SCAN single point with electric field gradients (4 atoms, 8,704 k-points): 20 s on 16 vCPUs (Intel Xeon).", "r²SCAN single point with electric field gradients (4 atoms, 3,528 k-points): 26 s on 4 vCPUs (Intel Xeon).", "r²SCAN single point (4 atoms, 1,936 k-points): 32 s on 4 vCPUs (Intel Xeon).", "Together these used 9.2 vCPU-minutes."]}}